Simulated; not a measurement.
{"what": "The passage of one Rh atom through monolayer h-BN with a four-atom hole (one N and its three neighbours) whose 6 rim atoms are replaced by O.", "series": ["Metals through monolayer h-BN with a four-atom hole (one N and its three neighbours) whose 6 rim atoms are replaced by O (the metal changes)", "Rh through openings in monolayer h-BN (the opening changes)"], "method": "Plane-wave PAW DFT in our DFT code, with a smooth cutoff about 540 eV, Gaussian smearing of 0.01 eV, a dipole correction and a search for lower electronic states at each minimum and top. Structures, and every value that names no other method, are from r²SCAN+rVV10 on Γ alone, at its own lattice constant. The values of HSE06+rVV10, rev-vdW-DF2, RPBE are single points at those structures, and not their own minima or saddles. HSE06's rVV10 has our DFT code's own fitted damping. RPBE has no dispersion. The periodic cell is neutral, with one guest, and the sheet free-standing, with no substrate, metal film or field. Energies are static, with no zero-point or thermal terms, and with collinear spin and no spin–orbit coupling.", "search": "The learned potential PET-MAD-S 1.6 proposed the structures: it dropped the atom on up to ten spots of each face (or of one, where they're alike) and put it at 16 random places in the sheet, all within 3.1 Å of the defect's middle. The minima and tops given here were then relaxed in r²SCAN+rVV10, with every atom free and the cell fixed, the tops by a climbing elastic band. The atom was also dropped into the widest channel, and straight over the potential's best landing, in r²SCAN+rVV10 itself. The path is the lowest over all those hops, which may be joined through copies by symmetry. Hops that looked far lower than the highest weren't climbed. No path was tried on which the atom stays behind in place of one of the sheet's, so a lower route may exist.", "lab_check": "The barriers are unchecked, as we found no measured one for a metal's passage through a known opening. Against related measurements, mostly on supported sheets or bulk crystals, r²SCAN+rVV10 missed two of our marks. Taking a top under the free atom's energy plus 0.3 eV as passable, it gave 4 of 5 reported outcomes (3 of them inferred with DFT's help), but not the only one that was blocked, Au at bilayer silica. For K on graphene it gave a binding 46% (0.46 eV) stronger, and a height just over 7% lower, than those on graphite, against marks of 25% and 7%. It met our marks on 6 bond lengths in graphene's holes (1.2% off on average; 4 are EXAFS fits of N-doped carbon powders) and on adatoms' sites and magnetism (5 of 6 right, but not Co's site).", "known_errors": "The search can miss a lower path or minimum. A second one, with other random starts and twice the effort, moved 5 of 58 random cases' barriers by over 0.1 eV: one down by 0.4 eV (53%), and four up by 8 to 14%. Another learned potential led DFT to a barrier over 0.1 eV lower in 2 of 27 (by 4 to 5%), and to such a deeper minimum in 1 of 28 (by 7% of its binding). Cells about twice as large moved 10 barriers by 0.05 eV on average (1.5% of their mean, but 45% of the smallest), and their binding energies by up to 7%, though the cases that depend most on the k-mesh weren't among them. In 4 cases VASP, on the same structures, differed by up to 0.02 eV in the barrier (at most 8%) and up to 0.13 eV in the binding energy (29% of that one).", "definitions": "A minimum counts if the guest has pulled none of the sheet's atoms from its place and lies within 3.9 Å of the defect's axis, or else only where no other was found. A landing is the lowest such one that an atom dropped from that side relaxed into, which can lie within the sheet, or at which the proposed paths stopped at over 0.5 Å from the middle on that side, if the way from there has the same top. A barrier is the path's top over that landing, so it leaves out the energy to get away again afterwards. The binding energy is the free atom's and the empty sheet's, less that of the deepest minimum that counts, which needn't lie on the path. A height is over the sheet's middle plane, as that lies about the atom. The solid metal is fcc Rh.", "empty_sheet": {"cell": "B33O6N29", "unstrained_lattice_constant_A": 2.499, "faces_are_alike": true, "widest_straight_channel_radius_to_the_nuclei_A": 2.56, "buckling_A": 0.01, "cell_moment_muB": {"r²SCAN+rVV10": 0.0, "HSE06+rVV10": 0.0, "rev-vdW-DF2": 0.0, "RPBE": 0.0}, "highest_filled_and_lowest_empty_level_from_the_upper_vacuum_eV": {"r²SCAN+rVV10": [-6.24, -0.85], "HSE06+rVV10": [-6.8, -1.04]}, "about": "This is the lowest form that was found from starts near the plain cut. One whose atoms have hopped to other sites could be lower.", "largest_move_as_the_opening_relaxed_A": 0.1}, "free_atom_moment_muB": {"r²SCAN+rVV10": 3.0, "HSE06+rVV10": 3.0, "rev-vdW-DF2": 3.0, "RPBE": 3.0}, "energies": {"barrier_from_above_eV": {"r²SCAN+rVV10": 0.29, "HSE06+rVV10": 0.38, "rev-vdW-DF2": 0.39, "RPBE": 0.64}, "binding_energy_eV": {"r²SCAN+rVV10": 0.84, "HSE06+rVV10": 0.68, "rev-vdW-DF2": 1.11, "RPBE": 0.43}, "top_over_the_free_atom_eV": {"r²SCAN+rVV10": -0.55, "HSE06+rVV10": -0.3, "rev-vdW-DF2": -0.72, "RPBE": 0.21}, "deepest_minimum_over_the_solid_metal_eV": {"r²SCAN+rVV10": 4.95}, "top_over_the_solid_metal_eV": {"r²SCAN+rVV10": 5.24}, "deepest_minimum_over_an_adatom_on_the_perfect_sheet_eV": {"r²SCAN+rVV10": 0.16, "HSE06+rVV10": 0.28, "rev-vdW-DF2": 0.22, "RPBE": 0.17}, "top_over_an_adatom_on_the_perfect_sheet_eV": {"r²SCAN+rVV10": 0.45, "HSE06+rVV10": 0.66, "rev-vdW-DF2": 0.61, "RPBE": 0.8}}, "agreement": {"barrier_from_above": "The 4 functionals span 0.35 eV (121% of r²SCAN+rVV10's value), and agree on the sign.", "binding_energy": "The 4 functionals span 0.68 eV (81% of r²SCAN+rVV10's value), and agree on the sign.", "top_over_the_free_atom": "The 4 functionals span 0.93 eV (169% of r²SCAN+rVV10's value), and differ in sign."}, "rates": {"about": "log₁₀ of the passages a second of an atom at the upper landing, by Arrhenius's law with an assumed, and not calculated, attempt frequency of 10¹³ per second. It leaves out getting away on the far side, and the atom's leaving by easier ways.", "at_100_C": {"r²SCAN+rVV10": 9.1, "HSE06+rVV10": 7.9, "rev-vdW-DF2": 7.7, "RPBE": 4.4, "spread_in_decades": 4.7}, "at_400_C": {"r²SCAN+rVV10": 10.8, "HSE06+rVV10": 10.2, "rev-vdW-DF2": 10.1, "RPBE": 8.2, "spread_in_decades": 2.6}}, "landing_from_above": {"height_A": 1.62, "nearest_neighbours_A": {"O": [2.12], "B": [2.18]}, "guest_hirshfeld_moment_muB": 1.0, "guest_bader_charge_e": 0.2, "largest_move_of_a_sheet_atom_A": 0.57, "cell_moment_muB": {"r²SCAN+rVV10": 1.0, "HSE06+rVV10": 1.0, "rev-vdW-DF2": 1.0, "RPBE": 1.0}, "highest_filled_and_lowest_empty_level_from_the_upper_vacuum_eV": {"r²SCAN+rVV10": [-3.89, -2.55], "HSE06+rVV10": [-4.54, -2.25]}}, "top_of_the_path": {"height_A": -0.3, "nearest_neighbours_A": {"O": [2.25, 2.34], "B": [2.61]}, "guest_hirshfeld_moment_muB": 1.04, "guest_bader_charge_e": 0.12, "largest_move_of_a_sheet_atom_A": 0.51, "cell_moment_muB": {"r²SCAN+rVV10": 1.0, "HSE06+rVV10": 1.0, "rev-vdW-DF2": 1.0, "RPBE": 1.0}, "highest_filled_and_lowest_empty_level_from_the_upper_vacuum_eV": {"r²SCAN+rVV10": [-2.26, -1.04], "HSE06+rVV10": [-2.54, -1.16]}, "energy_of_bending_the_sheet_alone_eV": 0.18}, "path": {"about": "From above to below, in r²SCAN+rVV10. Energies count from the landing from above, and the images' include the smearing's entropy.", "steps": [{"minimum_eV": 0.0, "height_A": 1.62, "nearest_neighbours_A": {"O": [2.12], "B": [2.18]}}, {"hop": "climbed", "top_eV": 0.29, "images_height_A": [1.62, 1.17, 0.39, 0.21, -0.3, -0.69, -1.34, -1.62], "images_eV": [0.0, 0.2, 0.25, 0.28, 0.29, 0.12, 0.22, 0.0], "images_cell_moment_muB": [1.0, 1.0, 1.0, 1.0, 1.0, 1.0, 1.0, 1.0], "its_dips_relaxed": [{"minimum_eV": 0.12, "height_A": -0.65, "nearest_neighbours_A": {"B": [2.11], "O": [2.22]}}]}, {"minimum_eV": 0.0, "height_A": -1.62, "nearest_neighbours_A": {"O": [2.12], "B": [2.18]}}], "crosses_this_far_from_the_axis_A": 0.4}, "structures": {"about": "Cartesian positions in Å, from r²SCAN+rVV10, of the guest and of 24 of the sheet's atoms about its way.", "cell": [[14.996, 0.0, 0.0], [-7.498, 12.987, 0.0], [0.0, 0.0, 14.0]], "empty": ["B -2.44 2.88 0.00", "O -1.20 2.26 0.00", "N -2.49 4.33 0.00", "B 1.28 -3.55 0.00", "O 1.35 -2.17 0.00", "O 2.56 -0.09 0.00", "B 0.00 2.93 0.00", "O 1.20 2.26 0.00", "N 0.00 4.36 0.00", "B 2.53 -1.46 0.00", "N 3.78 -2.18 0.00", "B 3.71 0.67 0.00", "B 2.44 2.88 0.00", "N 3.68 2.13 0.00", "N -4.99 -0.01 0.00", "N -2.50 -4.32 0.00", "N -3.78 -2.18 0.00", "B -3.71 0.67 0.00", "O -2.56 -0.09 0.00", "N -3.68 2.13 0.00", "B -1.28 -3.55 0.00", "N 0.00 -4.25 0.00", "B -2.53 -1.46 0.00", "O -1.35 -2.17 0.00"], "landing_from_above": ["Rh -2.06 0.32 1.44", "B -2.47 2.90 0.03", "O -1.23 2.25 0.23", "N -2.49 4.34 -0.02", "B 1.27 -3.55 -0.11", "O 1.35 -2.17 -0.06", "O 2.55 -0.09 0.03", "B 0.00 2.92 0.19", "O 1.19 2.25 0.24", "N -0.01 4.35 0.09", "B 2.53 -1.46 -0.01", "N 3.78 -2.18 0.01", "B 3.71 0.67 0.07", "B 2.43 2.88 0.15", "N 3.68 2.12 0.10", "N -4.98 -0.01 0.09", "N -2.50 -4.33 -0.08", "N -3.76 -2.18 0.00", "B -3.68 0.67 0.02", "O -2.58 -0.11 -0.57", "N -3.69 2.16 -0.10", "B -1.28 -3.56 -0.23", "N 0.00 -4.26 -0.17", "B -2.52 -1.48 -0.27", "O -1.36 -2.20 -0.44"], "top_of_the_path": ["Rh -0.48 0.04 -0.20", "B -2.44 2.88 0.02", "O -1.19 2.27 -0.07", "N -2.49 4.33 -0.01", "B 1.27 -3.55 0.07", "O 1.34 -2.17 0.01", "O 2.54 -0.09 -0.09", "B 0.02 2.95 -0.10", "O 1.21 2.27 -0.13", "N 0.00 4.37 -0.09", "B 2.53 -1.46 -0.04", "N 3.77 -2.18 -0.04", "B 3.71 0.67 -0.08", "B 2.45 2.89 -0.10", "N 3.69 2.13 -0.08", "N -5.00 -0.01 0.07", "N -2.50 -4.33 0.05", "N -3.77 -2.18 0.01", "B -3.73 0.67 0.23", "O -2.61 -0.11 0.51", "N -3.68 2.12 0.12", "B -1.28 -3.58 0.23", "N 0.00 -4.26 0.15", "B -2.54 -1.48 0.27", "O -1.38 -2.22 0.49"]}, "run_times": ["relaxation with r²SCAN+rVV10 in our DFT code (2 atoms): 4 s on 8 vCPUs (AMD EPYC).", "starting structures, relaxed by the learned potential PET-MAD-S 1.6 (68 atoms): 58 s on 4 vCPUs (AMD EPYC).", "r²SCAN+rVV10 relaxations in our DFT code, with searches for lower electronic states, 11 runs (68 to 69 atoms): 30 to 347 s each on 16 vCPUs (AMD EPYC, Intel Xeon).", "a search for resting places and paths, by the learned potential PET-MAD-S 1.6 (69 atoms): 147 s on 8 vCPUs (AMD EPYC).", "r²SCAN+rVV10 climbing elastic band in our DFT code, with a search for lower electronic states at its top (69 atoms): 1,138 s on 16 vCPUs (AMD EPYC).", "single points in our DFT code, with searches for lower electronic states, by r²SCAN+rVV10, rev-vdW-DF2, RPBE, 4 runs (1 to 69 atoms): 46 to 165 s each on 16 vCPUs (AMD EPYC).", "HSE06+rVV10 single point in our DFT code, started from r²SCAN+rVV10's, with searches for lower electronic states, 3 runs (1 to 69 atoms): 14 to 25 s each on one H200.", "single points in our DFT code, with searches for lower electronic states, by r²SCAN+rVV10 (68 atoms): 32 s on 16 vCPUs (AMD EPYC).", "HSE06+rVV10 single point in our DFT code, started from r²SCAN+rVV10's, with searches for lower electronic states (68 atoms): 20 s on one H100.", "r²SCAN+rVV10 relaxation of the solid metal in our DFT code (1 atoms): 12 s on 8 vCPUs (AMD EPYC)."]}